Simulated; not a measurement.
{"formula": "TiFe4Al3", "space_group": "P4/mmm", "property": "plasma frequency and Fermi velocity", "method": {"name": "r²SCAN", "program": "The DFT code and BoltzTraP2 26.3.1", "known_error": "In our tests on 28 metals, its plasma frequencies missed the measured ones by 13% in the median and were mostly too high, most of all in the magnets Fe and FeSn, at 1.7 and 2.6 times the measured."}, "notes": ["BoltzTraP2 interpolated the bands from 462 irreducible k-points. The sums over the Fermi surface are at 300 K, without spin–orbit coupling, averaged over magnetic domains. The plasma frequency is Drude's, unscreened. All electrons are taken to have one mean free path λ, which isn't calculated. Correlations that make electrons heavier are left out.", "These are the figures of the magnetic order that is given, and can change much with that order.", "The remaining notes are on the crystal's structure and ground state.", "r²SCAN puts the magnetic metals Cr, Fe and Co too low in energy beside many of their compounds, so one that has been made can seem unstable, most of all where that element is among its competing phases.", "r²SCAN can give a metal moments that are too large, or that the real one lacks, and can choose the wrong order."], "caution": "The crystal's structure or ground state is in some doubt; see the notes after the results.", "structure": {"cell": {"a": 2.972, "c": 11.157}, "sites": [["Ti", "1a", 0, 0, 0], ["Fe", "2h", 0.5, 0.5, 0.13], ["Fe", "2h", 0.5, 0.5, 0.3832], ["Al", "1b", 0, 0, 0.5], ["Al", "2g", 0, 0, 0.2498]], "relaxed_in": "r²SCAN", "starting_structure": "a calculated one from the Alexandria database"}, "values": {"plasma_frequency_eV": 2.59, "rms_fermi_velocity_1e5_m_per_s": 2.75, "resistivity_times_mean_free_path_1e-16_ohm_m2": 21.9, "lowest_plasma_frequency_eV": 2.5, "highest_plasma_frequency_eV": 2.64, "resistivity_times_mean_free_path_along_best_axis_1e-16_ohm_m2": 20.6, "resistivity_times_mean_free_path_along_worst_axis_1e-16_ohm_m2": 22.6}, "ground_state": {"method": "r²SCAN", "program": "dft", "energy_above_hull_meV_per_atom": 93, "magnetic_order": "antiferromagnetic"}, "notes_on_the_results": {"notes": ["The plasma frequency is 2.64 eV in the ab plane and 2.50 along c, with a root mean square of 2.59. On their own k-mesh, these sums have 0.42 states per eV and atom at the Fermi level.", "The resistivity times λ is 22.6 × 10⁻¹⁶ Ω m² in the ab plane and 20.6 along c, with a harmonic mean of 21.9.", "The remaining notes are on the crystal's structure and ground state.", "In its magnetic order, a distortion strains the crystal by up to 0.2%, which is averaged out in the structure that is given."]}, "run_times": {"this_property": ["r²SCAN single point with band energies, 5 runs (16 atoms, 576 k-points, spin-polarised): from 31 s (bands at 84 k-points) to 73 s (bands at 320 k-points) on 16 vCPUs (AMD EPYC), summing to 4.7 min.", "BoltzTraP2, band interpolation and Boltzmann transport, 3 runs (16 atoms): from 6 s (16 bands, 84 irreducible k-points) to 6 s (18 bands, 462 irreducible k-points) on 4 vCPUs (Intel Xeon), summing to 18 s.", "Together these used 77 vCPU-minutes."]}}